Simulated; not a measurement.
{"formula": "Ba2Rh2Zn", "space_group": "R-3m", "property": "relaxed structure and formation energy", "method": {"name": "r²SCAN+rVV10", "program": "dft", "known_error": "On layered crystals in our tests, it missed measured formation enthalpies by 0.08 eV per atom and volumes by 1.9% on average. Its competing phases and elements may have used any of our builds. Put on one zero, their energies agreed within 0.13 meV per atom in nine of ten, but about one magnetic run in fifty ended in another state."}, "notes": ["A learned potential took the relaxation's first steps, and DFT finished it. No distortion of lower symmetry was looked for, except any that an order of spins or orbitals brings, so the crystal may be unstable against one.", "In our tests the cohesive energies of 22 transition metals missed by 0.4 eV per atom on average, and a compound carries its elements' errors in proportion.", "The states at the Fermi level are averaged over about 0.1 eV.", "The formation energy is relative to bcc Ba, fcc Rh and hcp Zn."], "caution": "Some of these results are doubtful; see the notes after them.", "values": {"formation_energy_eV_per_atom": -0.301, "cohesive_energy_eV_per_atom": 3.86, "band_gap_eV": 0.0, "states_at_fermi_level_per_eV_per_atom": 0.6, "unenhanced_sommerfeld_coefficient_mJ_per_K2_per_mol_of_atoms": 1.43, "density_g_per_cm3": 5.6, "volume_Å3_per_atom": 32.37, "magnetic_order": "antiferromagnetic", "kind_of_order_is_decided_in_this_method": true, "net_moment_μB_per_formula_unit": 0.0, "dimensions_of_bonding": 2, "is_polar": false, "nearest_neighbours_Å": {"Rh–Zn": 2.6, "Ba–Rh": 2.75}, "neighbours": {"Ba": "4 Rh (1 at 2.75 and 3 at 3.50 Å)", "Rh": "3 Zn at 2.60 Å, 3 Rh at 2.62 Å and 4 Ba (1 at 2.75 and 3 at 3.50 Å)", "Zn": "6 Rh at 2.60 Å"}, "shortest_distances_of_other_pairs_Å": {"Ba–Zn": 3.63}, "energy_above_hull_meV_per_atom": null}, "structure": {"cell": {"a": 4.484, "c": 27.885}, "sites": [["Ba", "6c", 0, 0, 0.4247], ["Rh", "6c", 0, 0, 0.3262], ["Zn", "3a", 0, 0, 0]], "relaxed_in": "r²SCAN+rVV10", "before_relaxation": {"source": "a calculated one from the Alexandria database", "space_group": "R-3m", "cell": {"a": 4.516, "c": 28.538}, "sites": [["Ba", "6c", 0, 0, 0.4226], ["Rh", "6c", 0, 0, 0.3211], ["Zn", "3a", 0, 0, 0]]}}, "notes_on_the_results": {"notes": ["Relaxing this order promised next to no gain, so its structure is the one that was relaxed without spin.", "The energy above the hull has no value, since the competing phases weren't searched for spins that no one atom holds, which could lower them too. Nor were the elements, so the formation energy may be too low.", "The strongest bonds, judged by their lengths, form layers, and the shortest contact between those is Ba–Ba at 4.20 Å.", "The spin density's absolute value adds up to 0.59 μB per formula unit, and the moments within atomic spheres, without their signs, to 0.04. Before it's relaxed, this state lies 5.9 meV per atom below the one without spin, and 5.8 on a finer k-mesh. Another pattern of the spins is too close in energy to rank, so the pattern is in doubt, and with it the bands near the Fermi level. DFT often gives a metal weak moments that the real one lacks, so this one's may not be real.", "The Ba–Ba contact of 4.20 Å isn't counted as a bond, but is at most 5% longer than the bonds in Ba metal, so the crystal's bonding may well be three-dimensional after all."]}, "run_times": {"relaxation_and_ground_state": ["The learned potential PET-MAD, first guess at the structure, which DFT may not use (5 atoms): 11 s on 4 vCPUs (AMD EPYC).", "r²SCAN+rVV10 single point, 26 runs: from 5 s (5 atoms, 128 k-points, light settings) to 6.8 min (10 atoms, 392 k-points, spin-polarised) on 4 vCPUs, summing to 25 min.", "r²SCAN+rVV10 single point, 4 runs (10 atoms, spin-polarised): from 8 s (128 k-points, light settings) to 4.1 min (864 k-points) on 16 vCPUs, summing to 7.0 min.", "r²SCAN+rVV10 relaxation (5 atoms, 338 k-points, spin-polarised, 8 steps): 18 s on 16 vCPUs (AMD EPYC).", "r²SCAN+rVV10 single point with band energies (10 atoms, 392 k-points, bands at 213 k-points, spin-polarised): 2.5 min on 16 vCPUs (Intel Xeon).", "Together these used 4.3 vCPU-hours."]}}